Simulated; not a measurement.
{"formula": "CaAuAs", "space_group": "P6_3/mmc", "property": "phonon-limited electrical resistivity", "method": {"name": "An attempt at harmonic phonons and their coupling to the electrons by linear response in r²SCAN, without spin–orbit coupling, and then at the Boltzmann equation, whose result our own script scales to the converged plasma energy", "program": "dft"}, "notes": ["The DFT code relaxed the crystal again in r²SCAN, where its volume is the same. Linear response gave its harmonic phonons and their coupling to the electrons, on a mesh that stands for a supercell 13 Å wide. The electrons' smearing of 0.4 eV, with which the phonons were calculated, can hide a weak charge-density wave. For the sums over the Fermi surface, the phonons and their coupling were interpolated onto a much denser mesh.", "Spin–orbit coupling is left out, which may matter with Au."], "caution": "Some of these results are doubtful; see the notes after them.", "values": {"resistivity_300K_microohm_cm": null}, "structure": {"cell": {"a": 4.411, "c": 7.966}, "sites": [["Ca", "2a", 0, 0, 0], ["Au", "2c", "1/3", "2/3", 0.25], ["As", "2d", "1/3", "2/3", 0.75]], "relaxed_in": "r²SCAN", "starting_structure": "a calculated one from the Materials Project"}, "ground_state": {"method": "r²SCAN", "program": "dft", "energy_above_hull_meV_per_atom": 0, "magnetic_order": "none"}, "notes_on_the_results": {"notes": ["No value is given. It is a semimetal or a poor metal, with a plasma energy of 1.5 eV in r²SCAN, whose few carriers depend too much on the functional and the mesh.", "The run's numbers follow all the same. They may be far off.", "By the Boltzmann equation, phonons give a perfect crystal 29.2 μΩ cm at 300 K, as the inverse of its mean conductivity. It is 20.2 in the plane of a and b, and 265 along c.", "Carriers, in r²SCAN: a plasma energy of 1.46 eV, 0.03 states per eV per atom at the Fermi level, and a root mean square speed of 0.77 × 10⁶ m/s. The plasma energy is a root mean square over directions. It is 1.74 in the plane of a and b, and 0.531 along c.", "Scattering: λ = 0.06, and λ_tr = 0.05 with each collision counted by how much it turns the current. Half of λ_tr comes from phonons under 21.3 meV. The lifetime, by Drude's formula, is 79.0 fs.", "In μΩ cm, the resistivity is 1207 λ_tr over the square of the plasma energy in eV, times 0.96 for how fully 300 K excites the phonons, and times 1.00 for the rest: the current favours the states that scatter least, and the bands change within kT of the Fermi level. With only the temperature and the phonons' excitation changed, as in Ziman's formula, it rises by 0.362% per K at 300 K, and falls to 4.5 μΩ cm at 77 K, where that formula errs high. Half of the resistivity at 77 K comes from phonons under 15.5 meV.", "The mean free path, weighted by the current, is 61.0 nm. A square wire 8 nm wide along the best of three directions at right angles would have 113 μΩ cm, if its walls scatter every electron diffusely. That isn't converged, so it isn't among the values.", "By Drude's formula, the resistivity is scaled from the plasma energy on the Fermi surface's mesh to the converged one. The mean free path isn't scaled, and its change with the mesh isn't given. With an eighth of the points on the mesh for the Fermi surface, the resistivity comes out 28% lower, and changes by up to 28% along single directions, and the wire's differs by 100%. That is usually mostly the coarser mesh's own error, and no error bar. The density of states on the mesh for the Fermi surface is 13% below the converged one, so λ is probably about as much too low. The figure that is given for the states at the Fermi level is the converged one, and not the mesh's. The phonons' own mesh wasn't refined. At q = (0.5, 0, 0) and q = (0.5, 0, 0.5) in the reciprocal axes of the cell that is given, where a distortion would double the primitive cell, the phonons are merely interpolated, so an instability there could be missed."], "on_the_method": {"known_error": "In our tests it gave 0.35 to 1.6 times the measured resistivities of 37 compounds, and typically 0.85 times. Those runs had passed the checks that this one failed."}}, "run_times": {"this_property": ["r²SCAN single point, 3 runs (6 atoms): from 4 s (75 k-points) to 36 s (600 k-points) on 4 vCPUs (AMD EPYC), summing to 52 s.", "r²SCAN relaxation, 2 runs (6 atoms, 3 steps): 7 s (196 k-points) and 12 s (405 k-points) on 4 vCPUs (AMD EPYC).", "r²SCAN DFPT electron–phonon coupling with its ground state, Boltzmann resistivity and Eliashberg equations (6 atoms, 486 k-points, 18-point q-mesh, 3,888-point fine k- and q-mesh): 31 min on 60 vCPUs (Intel Xeon).", "Together these used 31 vCPU-hours."]}}